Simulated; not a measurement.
{"formula": "CsTiVF6", "space_group": "Imma", "property": "a calculation that gave no result", "of": {"calculation": "magnetocrystalline anisotropy", "settings": {"functional": "r2SCAN", "self-consistent": false}}, "method": {"name": "magnetocrystalline anisotropy, for the crystal as relaxed in r²SCAN+U (U = 1.4 eV on Ti and 1 eV on V)", "program": "dft"}, "notes": ["The remaining notes are on the crystal's structure and ground state.", "In our tests on five chlorides and bromides, the gap in r²SCAN with a U was up to 1.5 eV too narrow. We have tested no fluoride, whose gap may be several eV too narrow.", "r²SCAN+U can choose the wrong magnetic order, or give one to a crystal that really has none."], "structure": {"cell": {"a": 7.531, "b": 7.512, "c": 10.497}, "sites": [["Cs", "4e", 0, 0.25, 0.6194], ["Ti", "4a", 0, 0, 0], ["V", "4c", 0.25, 0.25, 0.25], ["F", "4e", 0, 0.25, 0.3281], ["F", "4e", 0, 0.25, 0.9304], ["F", "16j", 0.1906, 0.0474, 0.1223]], "relaxed_in": "r²SCAN+U (U = 1.4 eV on Ti and 1 eV on V)", "starting_structure": "a calculated one from the Alexandria database"}, "ground_state": {"method": "r²SCAN+U", "program": "dft", "energy_above_hull_meV_per_atom": 0, "magnetic_order": "ferromagnetic"}, "notes_on_the_results": {"notes": ["The anisotropy is not settled, since the spins' response to spin–orbit coupling comes out unstable. An unstable response may be the method's fault, or the calculated collinear order may be no minimum."]}, "run_times": {"this_calculation": ["r²SCAN single point with force-theorem magnetic anisotropy, stopped by an error, 3 runs (18 atoms, 4×4×4 k-mesh, spin-polarised): 52 s to 2.3 min each on 16 vCPUs (Intel Xeon), summing to 4.1 min."]}}